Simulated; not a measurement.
{"formula": "LaIr5Si2", "space_group": "Immm", "property": "plasma frequency and Fermi velocity", "method": {"name": "r²SCAN", "program": "The DFT code and BoltzTraP2 26.3.1", "known_error": "In our tests on 28 metals, its plasma frequencies missed the measured ones by 13% in the median and were mostly too high, most of all in the magnets Fe and FeSn, at 1.7 and 2.6 times the measured."}, "notes": ["BoltzTraP2 interpolated the bands from 645 irreducible k-points. The sums over the Fermi surface are at 300 K, without spin–orbit coupling. The plasma frequency is Drude's, unscreened. All electrons are taken to have one mean free path λ, which isn't calculated. Correlations that make electrons heavier are left out."], "structure": {"cell": {"a": 3.908, "b": 6.881, "c": 9.669}, "sites": [["La", "2a", 0, 0, 0], ["Ir", "2d", 0.5, 0, 0.5], ["Ir", "8l", 0, 0.1978, 0.3526], ["Si", "4j", 0.5, 0, 0.2593]], "relaxed_in": "r²SCAN", "starting_structure": "a calculated one from the Alexandria database"}, "values": {"plasma_frequency_eV": 4.42, "rms_fermi_velocity_1e5_m_per_s": 4.28, "resistivity_times_mean_free_path_1e-16_ohm_m2": 11.8, "lowest_plasma_frequency_eV": 4.03, "highest_plasma_frequency_eV": 4.93, "resistivity_times_mean_free_path_along_best_axis_1e-16_ohm_m2": 9.74, "resistivity_times_mean_free_path_along_worst_axis_1e-16_ohm_m2": 13.7}, "ground_state": {"method": "r²SCAN", "program": "dft", "energy_above_hull_meV_per_atom": 52, "magnetic_order": "none"}, "notes_on_the_results": {"notes": ["The plasma frequency is 4.93 eV along a, 4.25 along b and 4.03 along c, with a root mean square of 4.42. On their own k-mesh, these sums have 0.66 states per eV and atom at the Fermi level.", "The resistivity times λ is 9.74 × 10⁻¹⁶ Ω m² along a, 12.6 along b and 13.7 along c, with a harmonic mean of 11.8."]}, "run_times": {"this_property": ["r²SCAN single point with band energies (8 atoms, 320 k-points, bands at 98 k-points): 16 s on 4 vCPUs (AMD EPYC).", "r²SCAN single point with band energies, 4 runs (8 atoms, 320 k-points): from 10 s (bands at 268 k-points) to 15 s (bands at 320 k-points) on 16 vCPUs, summing to 54 s.", "BoltzTraP2, band interpolation and Boltzmann transport, 3 runs (8 atoms, 5 bands): from 3 s (98 irreducible k-points) to 7 s (645 irreducible k-points) on 4 vCPUs (AMD EPYC), summing to 14 s.", "Together these used 16 vCPU-minutes."]}}